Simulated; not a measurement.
{"formula": "Na2Cu(SeO4)2", "space_group": "P-1", "property": "electric field gradients and quadrupole couplings", "method": {"name": "r²SCAN+U (U = 3 eV on Cu)", "program": "dft", "known_error": "In our tests on 74 crystals, none a known magnet or with a U, 83 quadrupole couplings lay typically 10% from the measured ones, but small ones can be far off, and in four salts with nearly degenerate d orbitals Fe's Mössbauer splittings were mostly 1.6 to 3 times too large."}, "notes": ["The gradients are for atoms at rest. Vzz is the tensor's principal value of largest size. A coupling is the size of eQVzz/h, for the isotope's tabulated quadrupole moment Q (Stone, IAEA, INDC(NDS)-0833, 2021). A site's number counts its element's sites in the structure's order.", "The gradients are those of the magnetic state, whose order, uneven filling of the orbitals or slight distortion can give a site a gradient or an asymmetry that the structure's symmetry forbids. Where it makes a site's atoms differ, the largest is given. An NQR line leaves out the hyperfine field of that order, which would split it.", "The remaining notes are on the crystal's structure and ground state.", "In our tests on ten oxides and oxychlorides of divalent Cu, the gap in r²SCAN with a U missed measured ones by 0.4 eV on average, and was from 1.0 too narrow to 0.4 too wide.", "r²SCAN+U can choose the wrong magnetic order, or give one to a crystal that really has none."], "caution": "The crystal's structure or ground state is in some doubt; see the notes after the results.", "structure": {"cell": {"a": 4.843, "b": 5.904, "c": 7.139, "alpha": 73.47, "beta": 85.2, "gamma": 71.64}, "sites": [["Na", "2i", 0.2971, 0.2685, 0.3168], ["Cu", "1a", 0, 0, 0], ["Se", "2i", 0.3841, 0.3107, 0.789], ["O", "2i", 0.2269, 0.6027, 0.6855], ["O", "2i", 0.2329, 0.2128, 0.0046], ["O", "2i", 0.2776, 0.7057, 0.1602], ["O", "2i", 0.3757, 0.1305, 0.6554]], "relaxed_in": "r²SCAN+U (U = 3 eV on Cu)", "starting_structure": "a calculated one from the Open Quantum Materials Database"}, "values": {"sites": {"Na": {"Vzz_1e21_V_per_m2": 0.83, "asymmetry": 0.72, "isotope": "23Na", "quadrupole_coupling_size_MHz": 2.1, "highest_NQR_line_MHz": 1.14}, "Cu": {"Vzz_1e21_V_per_m2": -11.0, "asymmetry": 0.09, "Vzz_axis": "at 86° to its shortest bond (to O)", "isotope": "63Cu", "quadrupole_coupling_size_MHz": 58.7, "highest_NQR_line_MHz": 29.4}, "Se": {"Vzz_1e21_V_per_m2": -5.55, "asymmetry": 0.77}, "O1": {"Vzz_1e21_V_per_m2": 17.8, "asymmetry": 0.08, "isotope": "17O", "quadrupole_coupling_size_MHz": 11.0, "highest_NQR_line_MHz": 3.3}, "O2": {"Vzz_1e21_V_per_m2": 16.4, "asymmetry": 0.48, "isotope": "17O", "quadrupole_coupling_size_MHz": 10.1, "highest_NQR_line_MHz": 2.92}, "O3": {"Vzz_1e21_V_per_m2": 16.4, "asymmetry": 0.32, "isotope": "17O", "quadrupole_coupling_size_MHz": 10.2, "highest_NQR_line_MHz": 2.99}, "O4": {"Vzz_1e21_V_per_m2": 17.6, "asymmetry": 0.04, "isotope": "17O", "quadrupole_coupling_size_MHz": 10.9, "highest_NQR_line_MHz": 3.27}}}, "ground_state": {"method": "r²SCAN+U", "program": "dft", "energy_above_hull_meV_per_atom": 0, "magnetic_order": "ferromagnetic", "kind_of_order_is_decided_in_this_method": false}, "notes_on_the_results": {"notes": ["By Löwdin's projections, Cu's d orbitals hold 9.25 electrons, and dxy + dx²−y² − (dxz + dyz)/2 − dz² is −0.66, with z along the axis of Vzz. These counts move charge from anions to cations, so they compare only between sites with like neighbours, and to about 0.03 electron. A positive imbalance makes Vzz more positive, but uneven p orbitals, which aren't counted, often outweigh it.", "The remaining notes are on the crystal's structure and ground state.", "The magnetic order is undecided, since the lowest states are too close to rank with confidence.", "The gap depends on the order: in r²SCAN+U and on the same k-points, another state, with opposed spins and no net moment, has a gap that is 0.06 eV wider.", "The electrons with a U may settle in several states, and this is the lowest that a search found in this cell."]}, "run_times": {"this_property": ["r²SCAN+U single point with electric field gradients (13 atoms, 240 k-points, spin-polarised): 35 s on 16 vCPUs (Intel Xeon).", "r²SCAN+U single point (13 atoms, 240 k-points, spin-polarised): 57 s on 16 vCPUs (Intel Xeon).", "Together these used 25 vCPU-minutes."]}}